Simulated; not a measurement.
{"formula": "RbTlCeCl6", "space_group": "P-31c", "property": "spin–orbit splittings at the band edges", "method": {"name": "r²SCAN with spin–orbit coupling", "program": "dft", "known_error": "In our tests on 11 semiconductors with no atom heavier than tellurium, r²SCAN's split-off energies were typically 5% under the measured ones (in Carrier and Wei, arXiv:cond-mat/0403409), while its gaps are usually too narrow, and its spin splittings have had only one test against measurement (Sakano et al., arXiv:1205.3005)."}, "notes": ["The bands, and so the gap, were made self-consistent with spin–orbit coupling, with no atom moved.", "The crystal has an inversion, which with time reversal keeps every level twofold, so no band's spins are split.", "The remaining notes are on the crystal's structure and ground state.", "Without spin–orbit coupling, the gap in r²SCAN+rVV10 of a halide of Tl or Pb is typically about 10% too narrow."], "values": {"r²SCAN_gap_without_the_coupling_eV": 1.25, "r²SCAN_gap_with_the_coupling_eV": 1.16, "valence_top_at": "Γ", "conduction_bottom_at": "M", "valence_spin_splitting_meV": 0, "valence_spin_splitting_coefficient_α_eV_Å": 0, "conduction_spin_splitting_meV": 0, "conduction_spin_splitting_coefficient_α_eV_Å": 0}, "structure": {"cell": {"a": 7.919, "c": 11.244}, "sites": [["Rb", "2c", "1/3", "2/3", 0.25], ["Tl", "2b", 0, 0, 0], ["Ce", "2d", "2/3", "1/3", 0.25], ["Cl", "12i", 0.0615, 0.3882, 0.6192]], "relaxed_in": "r²SCAN+rVV10", "starting_structure": "a calculated one from the Alexandria database"}, "ground_state": {"method": "r²SCAN+rVV10", "program": "dft", "energy_above_hull_meV_per_atom": 57, "magnetic_order": "none"}, "notes_on_the_results": {"notes": ["Without the coupling, neither edge is a threefold level that lies clear of the other bands, so no split-off energy is given."]}, "run_times": {"this_property": ["r²SCAN single point, 2 runs (18 atoms): 8 s (18 k-points) and 13 s (81 k-points) on 4 vCPUs (AMD EPYC).", "r²SCAN single point with band energies (18 atoms, 18 k-points, bands at 32 k-points): 11 s on 16 vCPUs (Intel Xeon).", "r²SCAN single point with band energies (18 atoms, 18 k-points, bands at 3 k-points): 7 s on 4 vCPUs (AMD EPYC).", "r²SCAN+SOC single point with band energies (18 atoms, 18 k-points, with a search for the band edges over many further k-points): 9 s on 16 vCPUs (AMD EPYC).", "Together these used 7.2 vCPU-minutes."]}}